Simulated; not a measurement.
{"formula": "W2Ni3Si", "space_group": "Amm2", "property": "Bader charges", "method": {"name": "r²SCAN, with Bader's analysis of the density", "program": "our DFT code", "known_error": "In our tests on over 100 crystals, our DFT code's and VASP's mean charges of an element differed by 0.01 e in the median, and by about 0.3 e at most, in perchlorates, where our DFT code's match a calculation with all the electrons."}, "notes": ["Sites are numbered by element in the order of the structure's list, and are given only where an element's atoms differ by 0.05 e or more.", "A Bader charge is not an oxidation state: in a salt it's usually smaller, and in an alloy it also counts how the atoms share the space.", "Our own script averages the atoms' charges, and gives any maximum of the density on a bond between two like atoms of a non-metal or metalloid to those atoms.", "Electrons between the atoms, as in an electride, count as an atom's unless the density has a maximum there.", "The values leave out spin–orbit coupling."], "caution": "The crystal's structure or ground state is in some doubt; see the notes after the results.", "values": {"mean_charges_e": {"W": 0.55, "Ni": -0.43, "Si": 0.18}, "charges_of_unlike_sites_e": {"Ni1": -0.28, "Ni2": -0.62, "Ni3": -0.54, "Ni4": -0.3}, "mean_basin_volumes_Å3": {"W": 14.6, "Ni": 10.8, "Si": 10.6}}, "structure": {"cell": {"a": 7.553, "b": 4.733, "c": 8.073}, "sites": [["W", "4c", 0.1831, 0, 0], ["W", "4c", 0.3095, 0, 0.3304], ["Ni", "2a", 0, 0, 0.4962], ["Ni", "2b", 0.5, 0, 0.8494], ["Ni", "4c", 0.2592, 0, 0.6603], ["Ni", "4d", 0, 0.2467, 0.2501], ["Si", "4e", 0.5, 0.2469, 0.0858]], "relaxed_in": "r²SCAN", "starting_structure": "a calculated one from the Materials Project"}, "ground_state": {"method": "r²SCAN", "program": "our DFT code", "energy_above_hull_meV_per_atom": 93, "magnetic_order": "ferromagnetic", "kind_of_order_is_decided_in_this_method": false}, "notes_on_the_results": {"notes": ["The remaining notes are on the crystal's structure and ground state.", "The crystal lies 93 meV per atom above another structure of this formula, one from our own calculations in space group R-3m.", "The magnetic order is undecided, since the lowest states are too close to rank with confidence. DFT often gives a metal weak moments that the real one lacks, so this one's may not be real."]}, "run_times": {"this_property": ["Our DFT code, r²SCAN single point with Bader charges (12 atoms, 576 k-points, spin-polarised): 2.1 min on 16 vCPUs (Intel Xeon)."]}}